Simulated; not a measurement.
{"formula": "LaRu2Ge2B", "space_group": "P4/mmm", "property": "plasma frequency and Fermi velocity", "method": {"name": "r²SCAN", "program": "The DFT code and BoltzTraP2 26.3.1", "known_error": "In our tests on 28 metals, its plasma frequencies missed the measured ones by 13% in the median and were mostly too high, most of all in the magnets Fe and FeSn, at 1.7 and 2.6 times the measured."}, "notes": ["BoltzTraP2 interpolated the bands from 1230 irreducible k-points. The sums over the Fermi surface are at 300 K, without spin–orbit coupling. The plasma frequency is Drude's, unscreened. All electrons are taken to have one mean free path λ, which isn't calculated. Correlations that make electrons heavier are left out."], "values": {"plasma_frequency_eV": 3.96, "rms_fermi_velocity_1e5_m_per_s": 4.9, "resistivity_times_mean_free_path_1e-16_ohm_m2": 16.6, "lowest_plasma_frequency_eV": 3.5, "highest_plasma_frequency_eV": 4.74, "resistivity_times_mean_free_path_along_best_axis_1e-16_ohm_m2": 12.4, "resistivity_times_mean_free_path_along_worst_axis_1e-16_ohm_m2": 20.0}, "structure": {"cell": {"a": 4.182, "c": 5.617}, "sites": [["La", "1a", 0, 0, 0], ["Ru", "2e", 0, 0.5, 0.5], ["Ge", "2h", 0.5, 0.5, 0.228], ["B", "1b", 0, 0, 0.5]], "relaxed_in": "r²SCAN", "starting_structure": "a calculated one from the Alexandria database"}, "ground_state": {"method": "r²SCAN", "program": "dft", "energy_above_hull_meV_per_atom": 69, "magnetic_order": "none"}, "notes_on_the_results": {"notes": ["The plasma frequency is 3.50 eV in the ab plane and 4.74 along c, with a root mean square of 3.96. On their own k-mesh, these sums have 0.41 states per eV and atom at the Fermi level.", "The resistivity times λ is 20.0 × 10⁻¹⁶ Ω m² in the ab plane and 12.4 along c, with a harmonic mean of 16.6."]}, "run_times": {"this_property": ["r²SCAN single point with band energies, 5 runs (6 atoms, 490 k-points): from 12 s (bands at 84 k-points) to 19 s (bands at 320 k-points) on 4 vCPUs (AMD EPYC), summing to 83 s.", "r²SCAN single point with band energies, 2 runs (6 atoms, 490 k-points): 7 s (bands at 486 k-points) and 12 s (bands at 1,230 k-points) on 16 vCPUs (AMD EPYC).", "BoltzTraP2, band interpolation and Boltzmann transport, 4 runs (6 atoms, 3 bands): from 3 s (84 irreducible k-points) to 10 s (1,230 irreducible k-points) on 4 vCPUs (Intel Xeon), summing to 20 s.", "Together these used 12 vCPU-minutes."]}}